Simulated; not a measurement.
{"formula": "BaMn2As2", "space_group": "I4/mmm", "property": "a magnetic insulator's quasiparticle gap, and each spin's band edges", "method": {"name": "spin-polarised G₀W₀, starting from the crystal as relaxed in r²SCAN", "program": "VASP 6.6.1; our DFT code", "settings": {"start": "HSE06"}, "as_run": ["G₀W₀ from HSE06, by VASP, on its structure and magnetic order from r²SCAN, with the screening's full dependence on frequency and without spin–orbit coupling or phonons.", "The shifts are those of like states in self-consistent r²SCAN+U, at the edges' k-points and others near them in energy. That run has a U of 4 eV, starts from the collinear filling of the d orbitals, and tries no other."], "by_quantity": ["band gap, least direct gap: G₀W₀ from HSE06", "band gap: G₀W₀ from HSE06 with spin–orbit coupling"], "spin_orbit_shift_from": {"band gap": "r²SCAN+U"}, "in_general": "One step of many-body perturbation theory corrects each spin's band edges, in the ground state's magnetic order. Multiplets and phonons are left out, as is spin–orbit coupling unless named. Against 15 magnets' measured, mostly optical gaps, G₀W₀ from r²SCAN missed by 0.35 eV on average. From HSE06 it was near for Mn²⁺, and otherwise 0.8–1.8 eV too wide. In one more, nearly gapless in r²SCAN, both were far too narrow. VASP calculates every self-energy. Our own scripts extrapolate its results in mesh and basis, carry the basis's effect from state to state by a fit, interpolate between k-points, and add spin–orbit shifts from r²SCAN+U, or else PBEsol+U.", "caveats": ["In tests on several magnets, a second GW code with other pseudopotentials gave gaps up to 0.6 eV wider or narrower, which the stated numerical error doesn't cover."]}, "values": {"band_gap_by_G₀W₀_from_HSE06_in_eV": 1.05, "least_direct_gap_within_one_spin_by_G₀W₀_from_HSE06_in_eV": 1.35, "splitting_of_the_conduction_edge_between_the_spins_by_G₀W₀_from_HSE06_in_eV": 0, "splitting_of_the_valence_edge_between_the_spins_by_G₀W₀_from_HSE06_in_eV": 0, "edges_in_opposite_spins_by_G₀W₀_from_HSE06": false, "band_gap_of_the_HSE06_run_from_which_G₀W₀_starts_in_eV": 1.05, "margin_from_the_conduction_edge_up_to_the_lowest_empty_d_level_by_G₀W₀_from_HSE06_in_eV": 0.24, "band_gap_by_G₀W₀_from_HSE06_with_spin–orbit_coupling_in_eV": 1.0, "splitting_of_the_conduction_edge_between_the_spins_by_G₀W₀_from_HSE06_with_spin–orbit_coupling_in_eV": 0, "margin_from_the_conduction_edge_up_to_the_lowest_empty_d_level_by_G₀W₀_from_HSE06_with_spin–orbit_coupling_in_eV": 0.24}, "structure": {"cell": {"a": 4.162, "c": 13.491}, "sites": [["Ba", "2a", 0, 0, 0], ["Mn", "4d", 0, 0.5, 0.25], ["As", "4e", 0, 0, 0.3593]], "relaxed_in": "r²SCAN", "starting_structure": "a calculated one from the Materials Project"}, "notes_on_the_results": {"notes": ["G₀W₀ from HSE06, by VASP, on its structure and magnetic order from r²SCAN, with the screening's full dependence on frequency and without spin–orbit coupling or phonons.", "Band gap by G₀W₀: 1.05 eV, indirect, from Γ to a point near k = (0, 0, 0.78). The least direct gap is 1.35 eV, at Γ. Here k is in the reciprocal axes of the conventional cell.", "By their charge within the atoms' spheres, at the nearest k-points that were calculated, the states at the top are 38% Mn d and 21% As p, and those at the bottom 17% Mn d. At the bottom, most of the charge lies between the spheres. At the k-points that were calculated, the lowest empty level with 35% or more of its charge in d orbitals lies 0.24 eV above the bottom. It has 38% in them, with most on Mn. In HSE06 that margin is 0.23 eV. The bands are mixed, so counting d levels from another share moves G₀W₀'s margin, to 0.06 eV from 30% and 1.14 eV from 50%. In these runs HSE06's own gap is 1.05 eV. The electrons' permittivity ε∞, in the RPA on HSE06's orbitals, is 8.9 on the finest mesh, and 10.4 on the one before. The quasiparticles' weights Z are 0.75 at the top and 0.78 at the bottom.", "Convergence: meshes of 16, 27 and 75 k-points, with the screening and the empty bands cut off at 100 eV, put the two edge states 0.97 eV apart. Extrapolating the mesh changes that by +0.01 eV, and extrapolating the basis by +0.07 eV. These steps are numerical, and only their sum is G₀W₀'s gap. The basis's effect was found by G₀W₀ from r²SCAN+U on a coarse mesh, with cutoffs of up to 400 eV, and carried to these states by a fit on their orbitals. The gap's numerical error is about ±0.12 eV, mostly from the basis.", "With spin–orbit coupling and the spins along c, the gap is 1.00 eV and the lowest empty d level lies 0.24 eV above the bottom. The shifts are those of like states in self-consistent r²SCAN+U, at the edges' k-points and others near them in energy. That run has a U of 4 eV, starts from the collinear filling of the d orbitals, and tries no other."], "on_the_method": {"caveats": ["The gap's numerical error is about ±0.12 eV, mostly from the basis."], "uncertainty_of_the_calculation": {"band gap": "0.12 eV"}}}, "run_times": {"this_calculation": ["Our DFT code, r²SCAN single point with band energies (5 atoms, 400 k-points, bands at 16 k-points, spin-polarised): 14 s on 4 vCPUs (AMD EPYC)."]}}